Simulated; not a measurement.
{"formula": "Ba3Er2P4S16", "space_group": "Pbcn", "property": "relaxed structure and ground state", "method": {"name": "HSE06+D3", "program": "our DFT code", "in_general": "The crystal is relaxed with density functional theory in our DFT code, a plane-wave PAW code, using HSE06+D3, with spin. That is HSE06, a hybrid functional with a quarter of exact exchange at short range, with the D3(BJ) correction for dispersion forces. DFT starts from a learned potential's guess (PET-MAD or PET-OMat) where that lies near the starting structure, and from the starting structure too where the guess goes far. A few collinear magnetic orders are tried wherever a moment survives, and the relaxation keeps the starting symmetry unless such an order lowers it. All this is at 0 K, for perfectly ordered crystals, without zero-point energy, spin–orbit coupling or a Hubbard U. Here r²SCAN+rVV10 relaxes each crystal first and searches its magnetic orders. HSE06+D3 then relaxes it again on a coarser k-mesh, and its energy is corrected to the usual mesh by the change that r²SCAN+rVV10 shows between the two. That leaves an error of about 2 meV per atom in an insulator, and up to 20 in a metal. Where both functionals give a crystal no moments and a gap of over 0.15 eV, and r²SCAN+rVV10 shows that the coarser mesh displaces its structure, that is corrected in the same way. D3's coefficients go by a smooth count of each atom's neighbours, in which each is weighed by its distance against the two covalent radii. That can be far from the usual coordination number, which therefore doesn't show whether they are steady. In many salts of Tl⁺, In⁺, Ge²⁺ and Mo⁶⁺ the count falls enough, as the cell swells, for the coefficients to grow. That can give a false, swollen minimum, as in rock-salt TlCl, where Tl's six bonds count as fewer than three. Its volume comes out 19% above r²SCAN+rVV10's. A ground state's report says so where that may have happened.", "caveats": ["Holding 4f in the core can leave false steps in formation energy against La and Lu, which keep it in the valence. We haven't measured them in HSE06+D3. A frozen 4f shell overstates the lanthanides' contraction. In our r²SCAN tests against measured cells, insulators' volumes were typically 2% too large with Pr or Nd and 1 to 2% too small with Dy to Tm, against 0.5% too large with Y, La or Lu.", "Our PAW files hold the 4f electrons of Er in the core, as those of a trivalent ion, so its 4f moments and levels are left out unless a method treats that shell by name."]}, "notes": ["Er is calculated as trivalent, with its 4f electrons held in the core, so their moment and levels are left out. Its PAW file is pslibrary's, regenerated by Quantum ESPRESSO 7.5's atomic code with an added f projector that was set by agreement with VASP.", "Holding 4f in the core can leave false steps in formation energy against La and Lu, which keep it in the valence. We haven't measured them in HSE06+D3. A frozen 4f shell overstates the lanthanides' contraction. In our r²SCAN tests against measured cells, insulators' volumes were typically 2% too large with Pr or Nd and 1 to 2% too small with Dy to Tm, against 0.5% too large with Y, La or Lu."], "structure": {"cell": {"a": 18.796, "b": 10.096, "c": 12.404}, "sites": [["Ba", "4c", 0, 0.1191, 0.25], ["Ba", "8d", 0.2277, 0.2133, 0.6138], ["Er", "8d", 0.0737, 0.3713, 0.8878], ["P", "8d", 0.1026, 0.4948, 0.1399], ["P", "8d", 0.1309, 0.0594, 0.953], ["S", "8d", 0.0146, 0.3866, 0.0987], ["S", "8d", 0.0304, 0.1189, 0.9161], ["S", "8d", 0.0686, 0.3173, 0.6697], ["S", "8d", 0.1469, 0.0674, 0.1167], ["S", "8d", 0.15, 0.1223, 0.3951], ["S", "8d", 0.1526, 0.4327, 0.2721], ["S", "8d", 0.1692, 0.4953, 0.513], ["S", "8d", 0.1928, 0.207, 0.8866]], "relaxed_in": "HSE06+D3", "starting_structure": "a measured one from the Crystallography Open Database", "before_relaxation": {"space_group": "Pbcn", "cell": {"a": 19.078, "b": 10.241, "c": 12.568}, "sites": [["Ba", "4c", 0, 0.1194, 0.25], ["Ba", "8d", 0.2274, 0.2111, 0.6118], ["Er", "8d", 0.0734, 0.3715, 0.8872], ["P", "8d", 0.1023, 0.4947, 0.1401], ["P", "8d", 0.1311, 0.062, 0.9516], ["S", "8d", 0.0155, 0.3874, 0.0987], ["S", "8d", 0.0315, 0.1196, 0.9151], ["S", "8d", 0.0689, 0.3196, 0.6696], ["S", "8d", 0.1469, 0.0697, 0.1135], ["S", "8d", 0.15, 0.1176, 0.3943], ["S", "8d", 0.1518, 0.4326, 0.2702], ["S", "8d", 0.1676, 0.4948, 0.5137], ["S", "8d", 0.192, 0.2083, 0.8853]]}}, "values": {"volume_Å3_per_atom": 23.54, "density_g_per_cm3": 3.9, "formation_energy_eV_per_atom": -1.394, "magnetic_order_without_4f_moments": "none"}, "measured": ["The calculation began from the structure of COD 4000671 (Klawitter et al., Chemistry of Materials, 2005, doi:10.1021/cm051860n)."], "notes_on_the_results": {"notes": ["Relaxed Ba₃Er₂P₄S₁₆: space group Pbcn, 100 atoms in the primitive cell, 23.54 Å³ per atom, 3.90 g/cm³", "Neighbours: Ba1 has 8 S at 3.22 to 3.35 Å [distorted BaS₈ cube]. Ba2 has 9 S at 3.19 to 3.45 Å. Er has 8 S at 2.70 to 2.96 Å. P1 and P2 have 4 S at 1.99 to 2.06 Å. S1 and S3 have 1 P at 2.04 to 2.05 Å, 2 Er at 2.76 to 2.96 Å and 1 Ba at 3.24 to 3.30 Å. S2 and S6 have 1 P at 1.99 to 2.03 Å, 1 Er at 2.70 to 2.86 Å and 1 Ba at 3.22 to 3.33 Å. S4 has 1 P at 2.05 Å and 3 Ba (1 at 3.21, 1 at 3.24 and 1 at 3.26 Å). S5 has 1 P at 2.00 Å and 2 Ba at 3.21 and 3.35 Å. S7 and S8 have 1 P at 2.01 to 2.06 Å, 1 Er at 2.73 to 2.79 Å and 2 Ba at 3.19 to 3.45 Å. The shortest Ba–P distance is 3.78 Å.", "Formation energy: −1.394 eV per atom, from bcc Ba (space group Im-3m), hcp Er (space group P6_3/mmc, with weak ferromagnetic 5d moments in HSE06+D3), black P (space group Cmce; measured enthalpies usually start from red P or else from white P, which lies higher) and orthorhombic S₈ (space group Fddd).", "Magnetism: no moments. Er's 4f moment is left out, since its 4f electrons are held in the core.", "r²SCAN+rVV10 had relaxed the crystal to 24.48 Å³ per atom.", "Band gap (HSE06+D3): no result, since the search for the band edges couldn't be completed."]}, "run_times": {"this_calculation": ["The learned potential PET-OMat, first guess at the structure, which DFT may not use (100 atoms): 16 s on 4 vCPUs (AMD EPYC).", "Our DFT code, r²SCAN+rVV10 single point, 4 runs (100 atoms): from 32 s (2 k-points) to 3.5 min (4 k-points, spin-polarised) on 16 vCPUs (Intel Xeon), summing to 7.5 min.", "Our DFT code, r²SCAN+rVV10 relaxation (100 atoms, 4 k-points, 6 steps): 90 s on 16 vCPUs (Intel Xeon).", "Our DFT code, HSE06+D3 relaxation (100 atoms, 2 k-points, 6 steps): 75 min on 32 vCPUs (Intel Xeon).", "Our DFT code, r²SCAN+rVV10 single point with band energies, 2 runs (100 atoms, 4 k-points): 3.1 min (bands at 20 k-points) and 5.8 min (bands at 45 k-points) on 16 vCPUs (Intel Xeon).", "Our DFT code, HSE06 single point with band energies, unfinished (100 atoms, 4 k-points, bands at 2 k-points): 10 h on 32 vCPUs (Intel Xeon).", "s-dftd3, D3 dispersion energies at several volumes (100 atoms): 1 s on 4 vCPUs (AMD EPYC).", "Together these used 365 vCPU-hours."]}}